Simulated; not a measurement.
{"subject": "Diffusion of one Sb adatom at a B step (with a triangular microfacet) of Rh(111)", "series": ["Adatoms at a B step (with a triangular microfacet) of Rh(111), in which the adatom changes", "Sb adatoms at a B step (with a triangular microfacet) of metals' close-packed faces, in which the substrate's metal changes"], "substrate": "The cell has Rh₉₆ and one adatom, in 10.69 × 12.54 Å at 90°, and is 24.7 Å high. It was cut from the fcc crystal (a = 3.780 Å in PBEsol), with close-packed rows along x, and its lowest 48 atoms are held. The slab is the vicinal (3 3 2) face, whose straight steps have no kinks and lie only five or six rows apart. The clean slab was relaxed in each semilocal method, also from one random shake, which found nothing lower by over 0.02 eV. No other reconstruction was tried, whatever the real face does.", "method": {"PBEsol": "Plane-wave PAW in the DFT code, with a cutoff of 420 eV (the middle of a smooth one), 3 × 3 k-points centred on Γ, Gaussian smearing of 0.15 eV extrapolated to zero, and a dipole correction. Sites and saddles were run without spin, unless a test of each found a lower magnetic state. Each site and saddle is converged to 0.03 eV/Å on DFT's own forces, and each saddle's DFT curvature along its path is negative or nearly zero, unless a doubt says otherwise. Forces had an SCF tolerance of 1e-6 eV an atom, which is looser than the default. Each energy had the default, and the program's search for lower electronic states. In a magnetic slab that search keeps the order of the slab's moments.", "r²SCAN+rVV10": "Converged in the same way at its own lattice constant (+0.2%), with a cutoff of 450 eV. Its points began at PBEsol's, and it had no search of its own for other sites or paths.", "RPBE": "Converged in the same way at its own lattice constant (+1.9%), with a cutoff of 420 eV. Its points began at PBEsol's, and it had no search of its own for other sites or paths.", "search": "The learned potential PET-MAD-S v1.6.0, corrected to this case's 38 PBEsol points, proposed the structures. From 19 unlike places it found 8 sites and traced 4 paths between sites, and 3 exchanges with one surface atom, of which DFT followed the lowest if it came within about 0.6 eV of the hops. Every energy here is DFT's, but which sites a saddle joins, and the stability of each point in other directions, rest on that corrected potential.", "left_out": "The energies have no zero-point or thermal part, and no spin–orbit coupling. The cell is neutral, and the surface has no defects but those named."}, "known_errors": ["Against 5 measured barriers along steps, r²SCAN+rVV10's median error is 35% (0.27 eV), and against 10 measured Ehrlich–Schwoebel barriers it is 0.15 eV (120% of their mean size), with 0.68 eV the worst. PBEsol's are 39% and 136%, and RPBE's 30% and 98%. Always guessing the median measured value would err by 18% and 0.05 eV (44%), so both miss our marks. It was noticed afterwards that one measured descent probably counts from a trap at the step's brink. Counted so, r²SCAN+rVV10's median error falls to 0.10 eV (85%), which still misses. Real steps have kinks, at which descent can be easier. On flat faces, mostly of metals, r²SCAN+rVV10's barriers have a median error of 26% against 87 measurements, which misses our mark of 20%.", "Against 26 measured adsorption energies of metal atoms, nearly all on metals, r²SCAN+rVV10's median error is 26% (0.53 eV; always guessing the measured median gives 15%), and it binds too strongly in 21. That misses our mark of 10%.", "A harder search from other starts, begun on another potential, was made for 7 random cases of this sort (1 slower one had not ended, and may do worse). It changed none of 27 barriers by over 0.03 eV, and 1 more had a value in only one of the searches. Rearranged structures are only met by chance, and it met one over 0.1 eV below the usual search's lowest in none of those cases.", "In 4 random cases at steps, one more layer with a finer k-mesh and more vacuum changed barriers by a mean of 0.02 eV (4% of their mean size) and at most 0.05 eV, and adsorption energies by a mean of 0.01 eV (1% or less of their mean size) and at most 0.01 eV. It changed one case's Ehrlich–Schwoebel barriers by more, from +0.09 to -0.06 eV by a hop, and from -0.07 to -0.16 by exchange. Wider terraces weren't tried. "], "meanings": "An adsorption energy is from the clean slab and the free atom, and is negative where the atom binds. The terrace's hop runs along the step, between the first and second rows behind the edge's own. A barrier for descending counts from the lowest site at the brink, or from the terrace's if the brink has none. An Ehrlich–Schwoebel barrier is the descent's saddle less that of the terrace's hop. In an exchange the adatom takes the place of an atom of the edge, and pushes it out to the step's foot. Exchange on the terrace and along the foot isn't covered, though on some (100) faces it is the terrace's easier move.", "doubts": ["Some of these results are doubtful; see the notes after them."], "energies_eV": {"barrier for hopping on the terrace": {"PBEsol": 0.235, "r²SCAN+rVV10": 0.251, "RPBE": 0.224}, "barrier for hopping along the step's foot": {"PBEsol": 0.643, "r²SCAN+rVV10": 0.618, "RPBE": 0.547}, "barrier for descending by a hop": {"PBEsol": 0.705, "r²SCAN+rVV10": 0.685, "RPBE": 0.62}, "Ehrlich–Schwoebel barrier, by a hop": {"PBEsol": 0.572, "r²SCAN+rVV10": 0.581, "RPBE": 0.487}, "barrier for descending by exchange": {"PBEsol": 0.548, "r²SCAN+rVV10": 0.443, "RPBE": 0.492}, "Ehrlich–Schwoebel barrier, by exchange": {"PBEsol": 0.415, "r²SCAN+rVV10": 0.339, "RPBE": 0.358}, "energy at the step's foot, from the terrace": {"PBEsol": -0.781, "r²SCAN+rVV10": -0.739, "RPBE": -0.575}, "adsorption energy at the step's foot": {"PBEsol": -5.785, "r²SCAN+rVV10": -5.546, "RPBE": -4.565}}, "agreement_between_methods": ["The barrier for hopping along the step's foot spans 0.096 eV among these 3 methods, or 16% of their mean size.", "The adsorption energy at the step's foot spans 1.220 eV among these 3 methods, or 23% of their mean size.", "Of descent by a hop and descent by exchange, descent by exchange is lower in PBEsol, r²SCAN+rVV10 and RPBE.", "They agree on the sign of each energy that more than one of them gives."], "rates_per_second": {"about": "At 25, 100, 250 and 400 °C, for crossing one copy of that saddle from the site that its barrier counts from, by transition-state theory with no tunnelling or recrossing. Every method takes PBEsol's prefactors, which treat the adatom alone, on a held slab, as a quantum harmonic oscillator. The prefactors haven't been checked against measurements, and an error of 0.1 eV in a barrier changes a rate 49-fold at 25 °C and 5.6-fold at 400 °C.", "hopping on the terrace": {"prefactor": "2.0e12, 2.0e12, 2.0e12, 2.0e12 (from vibrations of 2.6, 2.7 and 5.5 THz at the site, and 3.3 and 5.6 THz across the saddle)", "PBEsol": "2.2e8, 1.4e9, 1.1e10, 3.5e10", "r²SCAN+rVV10": "1.2e8, 8.3e8, 7.8e9, 2.7e10", "RPBE": "3.3e8, 1.9e9, 1.4e10, 4.3e10", "fastest_over_slowest": "2.9, 2.3, 1.8, 1.6"}, "hopping along the step's foot": {"prefactor": "1.7e12, 1.7e12, 1.7e12, 1.7e12 (from vibrations of 2.3, 3.5 and 4.5 THz at the site, and 4.3 and 5.0 THz across the saddle)", "PBEsol": "2.3e1, 3.5e3, 1.1e6, 2.6e7", "r²SCAN+rVV10": "6.0e1, 7.6e3, 1.9e6, 4.0e7", "RPBE": "9.5e2, 6.9e4, 9.1e6, 1.4e8", "fastest_over_slowest": "42, 20, 8.4, 5.2"}, "descending by a hop": {"prefactor": "1.9e12, 1.9e12, 1.9e12, 1.9e12 (from vibrations of 2.4, 2.7 and 5.5 THz at the site, and 3.5 and 5.5 THz across the saddle)", "PBEsol": "2.3e0, 5.7e2, 3.1e5, 1.0e7", "r²SCAN+rVV10": "5.0e0, 1.1e3, 4.8e5, 1.4e7", "RPBE": "6.3e1, 8.0e3, 2.0e6, 4.3e7", "fastest_over_slowest": "27, 14, 6.6, 4.3"}, "descending by exchange": {"prefactor": "2.0e12, 2.0e12, 2.0e12, 2.0e12 (assumed to be that for hopping on the terrace, so these rates may be tenfold off or more)", "PBEsol": "1.1e3, 8.1e4, 1.1e7, 1.6e8", "r²SCAN+rVV10": "6.6e4, 2.1e6, 1.1e8, 9.8e8", "RPBE": "9.8e3, 4.6e5, 3.7e7, 4.2e8", "fastest_over_slowest": "60, 26, 10, 6.1"}}, "sites_and_saddles_in_PBEsol": {"terrace site": {"nearest_neighbours_A": "3 Rh at 2.56", "distance_beyond_the_edge's_row_A": -3.77, "height_over_the_edge's_row_A": 2.09, "most_displaced_atom_of_the_slab": "Rh, by 0.09 Å", "adatom's_Bader_charge_e": 0.47, "adatom's_Hirshfeld_moment_muB": 0.0, "change_in_the_work_function_eV": -0.2, "atoms_around_the_adatom_A": "Sb 0.00 0.00 0.00; Rh 1.39 -0.43 -2.10; Rh -1.39 -0.43 -2.10; Rh 0.00 1.92 -1.69; Rh 0.00 -2.69 -2.53; Rh 2.69 1.87 -1.75; Rh -2.69 1.87 -1.75; Rh 0.00 0.73 -4.12"}, "saddle on the terrace": {"energy_over_the_terrace_site_eV": 0.235, "nearest_neighbours_A": "2 Rh at 2.50", "distance_beyond_the_edge's_row_A": -3.36, "height_over_the_edge's_row_A": 2.1, "most_displaced_atom_of_the_slab": "Rh, by 0.10 Å", "adatom's_Bader_charge_e": 0.44, "adatom's_Hirshfeld_moment_muB": 0.0, "change_in_the_work_function_eV": -0.21, "adatom's_rough_share_of_the_motion_along_the_path": 0.9, "atoms_around_the_adatom_A": "Sb 0.00 0.00 0.00; Rh 0.70 -0.86 -2.24; Rh -0.73 1.55 -1.82; Rh 1.96 1.44 -1.76; Rh -2.03 -0.80 -2.13; Rh 0.65 3.72 -1.48; Rh 3.34 -0.80 -2.21; Rh -0.70 -3.10 -2.62; Rh -3.38 1.47 -1.84"}, "site at the brink": {"energy_over_the_terrace_site_eV": 0.102, "nearest_neighbours_A": "1 Rh at 2.54, 2 Rh at 2.58", "distance_beyond_the_edge's_row_A": -0.69, "height_over_the_edge's_row_A": 2.08, "most_displaced_atom_of_the_slab": "Rh, by 0.06 Å", "adatom's_Bader_charge_e": 0.41, "adatom's_Hirshfeld_moment_muB": 0.0, "change_in_the_work_function_eV": -0.14, "atoms_around_the_adatom_A": "Sb 0.00 0.00 0.00; Rh 0.00 -1.21 -2.23; Rh 1.37 1.07 -1.90; Rh -1.37 1.07 -1.90; Rh 2.70 -1.19 -2.27; Rh -2.70 -1.19 -2.27"}, "saddle of the descent by a hop": {"energy_over_the_terrace_site_eV": 0.806, "nearest_neighbours_A": "2 Rh at 2.46", "distance_beyond_the_edge's_row_A": 1.1, "height_over_the_edge's_row_A": 1.71, "most_displaced_atom_of_the_slab": "Rh, by 0.13 Å", "adatom's_Bader_charge_e": 0.4, "adatom's_Hirshfeld_moment_muB": 0.0, "change_in_the_work_function_eV": -0.14, "adatom's_rough_share_of_the_motion_along_the_path": 0.99, "atoms_around_the_adatom_A": "Sb 0.00 0.00 0.00; Rh 1.46 -0.76 -1.83; Rh -1.46 -0.76 -1.83; Rh 0.00 -3.00 -2.22; Rh 0.00 0.47 -3.74; Rh 4.03 -0.79 -1.88; Rh -4.03 -0.79 -1.88"}, "saddle of the descent by exchange": {"energy_over_the_terrace_site_eV": 0.65, "nearest_neighbours_A": "1 Rh at 2.51, 1 Rh at 2.58, 1 Rh at 2.59", "distance_beyond_the_edge's_row_A": -0.73, "height_over_the_edge's_row_A": 1.58, "most_displaced_atom_of_the_slab": "Rh, by 1.14 Å, with its neighbours 2 Rh at 2.48, 1 Sb at 2.51, 2 Rh at 2.80, 1 Rh at 2.88 Å", "adatom's_Bader_charge_e": 0.41, "adatom's_Hirshfeld_moment_muB": 0.0, "change_in_the_work_function_eV": -0.09, "adatom's_rough_share_of_the_motion_along_the_path": 0.3, "atoms_around_the_adatom_A": "Sb 0.00 0.00 0.00; Rh 0.00 2.13 -1.32; Rh 1.40 -1.27 -1.76; Rh -1.40 -1.27 -1.76; Rh 2.57 1.04 -1.41; Rh -2.58 1.04 -1.41; Rh 0.00 -0.04 -3.71; Rh 0.00 -3.48 -2.17"}, "site at the step's foot": {"energy_over_the_terrace_site_eV": -0.781, "nearest_neighbours_A": "1 Rh at 2.64, 2 Rh at 2.68, 2 Rh at 2.70", "distance_beyond_the_edge's_row_A": 2.36, "height_over_the_edge's_row_A": 0.07, "most_displaced_atom_of_the_slab": "Rh, by 0.09 Å", "adatom's_Bader_charge_e": 0.43, "adatom's_Hirshfeld_moment_muB": 0.0, "change_in_the_work_function_eV": -0.05, "atoms_around_the_adatom_A": "Sb 0.00 0.00 0.00; Rh 0.00 -1.09 -2.41; Rh 1.35 1.23 -1.95; Rh -1.36 1.23 -1.95; Rh 1.36 -2.30 -0.44; Rh -1.36 -2.30 -0.44; Rh 2.69 -1.05 -2.33; Rh -2.69 -1.05 -2.33; Rh 0.00 3.50 -1.59"}, "saddle along the step's foot": {"energy_over_the_terrace_site_eV": -0.138, "nearest_neighbours_A": "2 Rh at 2.48, 2 Rh at 2.91", "distance_beyond_the_edge's_row_A": 2.34, "height_over_the_edge's_row_A": 0.14, "most_displaced_atom_of_the_slab": "Rh, by 0.18 Å", "adatom's_Bader_charge_e": 0.49, "adatom's_Hirshfeld_moment_muB": 0.0, "change_in_the_work_function_eV": -0.09, "adatom's_rough_share_of_the_motion_along_the_path": 0.97, "atoms_around_the_adatom_A": "Sb 0.00 0.00 0.00; Rh 0.00 1.33 -2.09; Rh 0.00 -2.44 -0.47; Rh -1.34 -1.02 -2.37; Rh 1.34 -1.02 -2.37; Rh -2.69 -2.30 -0.51; Rh 2.69 -2.30 -0.51; Rh -2.69 1.27 -2.07; Rh 2.69 1.27 -2.07; Rh -1.35 3.53 -1.68; Rh 1.35 3.53 -1.68"}}, "clean_surface": {"work_function_eV": {"PBEsol": 5.09, "r²SCAN+rVV10": 5.02, "RPBE": 4.78}, "largest_Hirshfeld_moment_of_an_atom_muB": {"PBEsol": 0.0, "r²SCAN+rVV10": 0.73, "RPBE": 0.0}}, "free_atom": {"moment_muB": {"PBEsol": 3.0, "r²SCAN+rVV10": 3.0, "RPBE": 3.0}}, "notes_on_the_results": {"doubts": ["The clean slab is magnetic in r²SCAN+rVV10 (up to 0.73 μB on an atom), but not in PBEsol and RPBE. That magnetism may be an error of the functional, which its values then carry."]}, "run_times": ["r²SCAN+rVV10 relaxation of a bulk metal in the DFT code (1 atoms): 9 s on 8 vCPUs (AMD EPYC).", "r²SCAN+rVV10 relaxation of a clean slab (96 atoms): 7,066 s on 16 vCPUs (AMD EPYC).", "PBEsol relaxation of a bulk metal in the DFT code (1 atoms): 8 s on 8 vCPUs (AMD EPYC).", "PBEsol relaxation of a clean slab, 2 runs (96 atoms): 196 to 647 s each on 16 vCPUs (AMD EPYC).", "search for sites and paths on the learned potential PET-MAD-S v1.6.0 (97 atoms): 537 s on 8 vCPUs (AMD EPYC).", "PBEsol single points that steer the search in the DFT code, 6 runs (97 atoms): 9 to 21 s each on one H100.", "search for sites and paths on the learned potential PET-MAD-S v1.6.0, corrected to the DFT points so far, 4 runs (97 atoms): 253 to 613 s each on 8 vCPUs (AMD EPYC, Intel Xeon).", "PBEsol points that settle a minimum, and its search for lower states, in the DFT code, 4 runs (97 atoms): 41 to 51 s each on one H100.", "PBEsol points that settle a saddle, and its search for lower states, in the DFT code, 4 runs (97 atoms): 40 to 47 s each on one H100.", "PBEsol single point of a clean slab, with the search for lower states, in the DFT code (96 atoms): 812 s on 16 vCPUs (AMD EPYC).", "PBEsol states of a free atom in the DFT code (1 atoms): 12 s on 8 vCPUs (AMD EPYC).", "PBEsol single points for the adatom's vibrations in the DFT code, 6 runs (97 atoms): 21 to 30 s each on one H100.", "r²SCAN+rVV10 single point of a clean slab, with the search for lower states, in the DFT code (96 atoms): 1,578 s on 16 vCPUs (AMD EPYC).", "r²SCAN+rVV10 states of a free atom in the DFT code (1 atoms): 40 s on 8 vCPUs (AMD EPYC).", "r²SCAN+rVV10 points that settle a minimum, and its search for lower states, in the DFT code, 3 runs (97 atoms): 63 to 96 s each on one H100.", "r²SCAN+rVV10 points that settle a saddle, and its search for lower states, in the DFT code, 4 runs (97 atoms): 60 to 77 s each on one H100.", "RPBE relaxation of a bulk metal in the DFT code (1 atoms): 8 s on 8 vCPUs (AMD EPYC).", "RPBE relaxation of a clean slab, 2 runs (96 atoms): 241 to 549 s each on 16 vCPUs (AMD EPYC).", "RPBE single point of a clean slab, with the search for lower states, in the DFT code (96 atoms): 771 s on 16 vCPUs (AMD EPYC).", "RPBE states of a free atom in the DFT code (1 atoms): 14 s on 8 vCPUs (AMD EPYC).", "RPBE points that settle a minimum, and its search for lower states, in the DFT code, 3 runs (97 atoms): 32 to 42 s each on one H100.", "RPBE points that settle a saddle, and its search for lower states, in the DFT code, 4 runs (97 atoms): 36 to 42 s each on one H100."]}